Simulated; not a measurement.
{"formula": "Mn2TiSi", "space_group": "P4/mmm", "property": "magnetocrystalline anisotropy and orbital moments", "method": {"name": "r²SCAN with spin–orbit coupling, in the projected form, by second variation, summed by tetrahedra, without the spins' canting", "program": "dft", "known_error": "On 20 ferromagnetic metals in our tests, given their measured structures and orders, it had the measured easy direction for 16 and the anisotropy constant within a factor of two for 10, but another order can reverse its sign. r²SCAN has no unique form for spins that can tilt. On 60 random magnets with small cells, in the DFT code but with smearing, older PAW data and coarser k-meshes, the spin–orbit part in its multicollinear form, which we trust less, differed from the projected form's by a median of 21%, and had the other sign for 6."}, "notes": ["The anisotropy field is 2K/M, the magnetic hardness is √(K/μ₀M²), and the bound on the energy product is for a coercivity as large as that field.", "The anisotropy is for 0 K, and includes the dipolar energy. We haven't tested the orbital moments against measurements.", "The remaining notes are on the crystal's structure and ground state.", "r²SCAN can give a metal moments that are too large, or that the real one lacks, and can choose the wrong order."], "caution": "The crystal's structure or ground state is in some doubt; see the notes after the results.", "values": {"anisotropy_constant_MJ_per_m3": 1.69, "anisotropy_energy_meV_per_magnetic_atom": 0.27, "easy_axis": "c", "direction_is_clear_of_the_k_point_error": true, "anisotropy_field_T": 5.8, "magnetic_hardness_parameter": 1.98, "bound_on_the_energy_product_kJ_per_m3": 108, "spin_magnetisation_T": 0.74, "orbital_moments_μB": {"spins along c": {"Mn": 0.023, "Ti": -0.011}, "spins along a": {"Mn": 0.014, "Ti": -0.011}}}, "structure": {"cell": {"a": 3.913, "c": 3.292}, "sites": [["Mn", "2e", 0, 0.5, 0.5], ["Ti", "1a", 0, 0, 0], ["Si", "1c", 0.5, 0.5, 0]], "relaxed_in": "r²SCAN", "starting_structure": "a calculated one from the Open Quantum Materials Database"}, "ground_state": {"method": "r²SCAN", "program": "dft", "energy_above_hull_meV_per_atom": 121, "magnetic_order": "ferrimagnetic"}, "notes_on_the_results": {"notes": ["Spin–orbit coupling is added to the collinear state by second variation. In r²SCAN the spin moments within atomic spheres are Mn 2.16, Ti −0.77, Si −0.11 μB. The magnetic atoms are taken to be those of Mn.", "The easy axis is c. Spins at right angles to it, along a, cost 0.266 meV per magnetic atom more, so K = 1.69 MJ/m³, to within about 0.01 from the k-points and how they are summed.", "In meV per magnetic atom, the energy along a less that along c is made of +0.282 from spin–orbit coupling in second variation with smearing, +0.003 from removing the smearing and −0.020 from the dipolar fields between the atoms (without a sample's shape). Half the change in each element's spin–orbit energy is Mn +0.270, Ti +0.012, Si −0.001. That splits what two elements cause together equally between them, and would add up to the first part if second order were exact.", "Orbital moments are means over a site's atoms, projected on orthogonalised (Löwdin) atomic orbitals, in second variation, and positive where parallel to the atom's spin.", "The dipolar part is summed over the spin density of the run without spin–orbit coupling. It leaves out each atom's field on itself, taking an atom to be all the points that lie nearest to it. With touching spheres as the atoms, it would be −0.019 meV per magnetic atom, in place of −0.020.", "In its projected form, r²SCAN sees the spin density only along the direction that is being tested, so a tilt of the spins away from that direction has no exchange field. Symmetry lets the spins cant when they lie along some of these directions. The projected form leaves out the energy of that canting, which can exceed the whole anisotropy, and reverse its sign.", "The finest k-mesh has 6,912 points. The directions' energies are summed on it by tetrahedra, which have no smearing but converge more slowly with the k-mesh. The density, the spin and orbital moments and the elements' shares have a Gaussian smearing of 0.1 eV. The PAW data and the cutoff, of 528 eV, are the defaults of the DFT code.", "The remaining notes are on the crystal's structure and ground state.", "Another structure of this formula, one from the Materials Project in space group Fm-3m, lies 31 meV per atom below the crystal."]}, "run_times": {"this_property": ["r²SCAN single point (4 atoms, 864 k-points, spin-polarised): 10 s on 4 vCPUs (Intel Xeon).", "NumPy and SciPy, dipolar sum over the spin density: 1 s on 4 vCPUs (Intel Xeon).", "r²SCAN single point with force-theorem magnetic anisotropy, continued from the converged state (4 atoms, 864 k-points, 6,912-point k-mesh for the non-self-consistent bands, spin-polarised): 68 s on 4 vCPUs (Intel Xeon).", "Together these used 5.3 vCPU-minutes."]}}